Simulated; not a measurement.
{"formula": "LiTl2MoF6", "space_group": "Fm-3m", "property": "orbital make-up of the electronic states", "method": {"name": "r²SCAN+U (U = 2.7 eV on Mo), with Löwdin's projections of the states", "program": "our DFT code", "known_error": "In our tests on eleven compounds of Cr to Ni, VASP's U, which acts on other orbitals than our DFT code's, gave the d states 1 to 9 points more of the valence edge, in one made the lowest empty state another band's, and moved the d states' centre up by up to 0.4 eV and the anion's p down by up to 0.6 in the five where those were compared, while another choice of orbitals often changes a share by 10 to 60% of itself."}, "notes": ["Our DFT code projects the states on free atoms' orbitals, made orthogonal by Löwdin's method, and our own script averages over energy, so counts and shares are approximate.", "A shell's centre is the mean energy of the middle 80% of its filled states, over all its element's atoms, and its marks are the means around their 10% and 90% points. Its count includes its share of the bonds, so a formally empty shell has one too.", "What a shell has below the lowest energy that is counted, as in the 2s bands of N, O and F, is left out, so its count can be short.", "Energies are from the valence-band top, and states are counted down to −12 eV, or −17 for Tl 6s. A shell may have gaps between its marks, so its centre is a mean and needn't be a level. Weight in a distant band can pull a mark far out, and the centre too.", "The U lowers the filled states of the shell that it acts on and raises the empty ones, so these figures depend on its size.", "The shares of the highest filled and the lowest empty state are means over any states that are degenerate with them. Those within 0.3 eV can differ, since a flatter band nearby can outweigh that state.", "The rest of the states lies in shells that aren't named, such as most elements' outer s, or in no orbital, as between the atoms. Most metals' empty p shells aren't projected on, so their neighbours' counts and shares take in part of that weight.", "These states are calculated without spin–orbit coupling, which would split Tl 6p.", "The remaining notes are on the crystal's structure and ground state.", "The gap in r²SCAN+U may be too narrow, but a U on Mo or W can also open a gap in a crystal that is really a metal.", "r²SCAN+U can choose the wrong magnetic order, or give one to a crystal that really has none."], "caution": "The crystal's structure or ground state is in some doubt; see the notes after the results.", "structure": {"cell": {"a": 8.361}, "sites": [["Li", "4a", 0, 0, 0], ["Tl", "8c", 0.25, 0.25, 0.25], ["Mo", "4b", 0.5, 0.5, 0.5], ["F", "24e", 0.2518, 0, 0]], "relaxed_in": "r²SCAN+U (U = 2.7 eV on Mo)", "starting_structure": "a calculated one from the Alexandria database"}, "values": {"filled_shells": {"Tl 6s": {"electrons_per_atom": 1.9, "centre_eV": -2.8, "lower_mark_eV": -5.8, "upper_mark_eV": -1.3}, "Tl 6p": {"electrons_per_atom": 0.4, "centre_eV": -4.33, "lower_mark_eV": -5.6, "upper_mark_eV": -2.2}, "Mo 4d": {"electrons_per_atom": 3.9, "centre_eV": -2.43, "lower_mark_eV": -5.8, "upper_mark_eV": -0.1}, "F 2p": {"electrons_per_atom": 5.6, "centre_eV": -4.05, "lower_mark_eV": -5.5, "upper_mark_eV": -2.7}}, "shares_within_0.3_eV_of_the_valence_band_top_percent": {"Mo 4d": 66, "F 2p": 32, "Tl 6p": 1, "the rest": 1}, "shares_within_0.3_eV_of_the_conduction_band_bottom_percent": {"Tl 6p": 71, "Mo 4d": 9, "F 2p": 3, "Tl 6s": 1, "the rest": 16}, "shares_of_the_highest_filled_state_percent": {"Mo 4d": 65, "F 2p": 34, "the rest": 1}, "shares_of_the_lowest_empty_state_percent": {"Tl 6p": 71, "Mo 4d": 10, "F 2p": 1, "the rest": 18}, "other_spins_edge_below_the_valence_band_top_eV": 1.14, "other_spins_edge_above_the_conduction_band_bottom_eV": 0.17, "top_and_bottom_have_opposite_spins": false}, "ground_state": {"method": "r²SCAN+U", "program": "our DFT code", "energy_above_hull_meV_per_atom": 0, "magnetic_order": "ferromagnetic", "kind_of_order_is_decided_in_this_method": false}, "notes_on_the_results": {"notes": ["The remaining notes are on the crystal's structure and ground state.", "The magnetic order is undecided, since the lowest states are too close to rank with confidence.", "The gap depends on the order: in r²SCAN+U and on the same k-points, another state, with opposed spins and no net moment, has a gap that is 0.06 eV wider."]}, "run_times": {"this_property": ["Our DFT code, r²SCAN+U single point with density of states (10 atoms, 5×5×5 k-mesh, 12×12×12 k-mesh for the density of states, spin-polarised): 12 s on 16 vCPUs (Intel Xeon)."]}}